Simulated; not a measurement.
{"formula": "CrWF6", "space_group": "R-3", "property": "magnetic ordering temperature, exchange couplings and magnons", "method": {"name": "r²SCAN+U (U = 1 eV on Cr and 3 eV on W) fit to collinear orders' energies, with a classical Monte Carlo", "program": "The DFT code and UppASD 6.0.2", "known_error": "On oxides and fluorides with a U it was mostly too low, and came within a quarter of the measured ordering temperature for 7 of 9 in our first test but only 1 of 11 in a second, where it gave 0.1 to 2 times the measured one, and it was far too high for a ferromagnetic iodide."}, "notes": ["These values belong to the calculated collinear order, which may well not be the real one, and another order would have others.", "The couplings are from the energies of collinear orders, with the relaxed crystal held. 18 runs were made, in cells of up to 32 atoms. The k-meshes have 30 to 108 points.", "The Curie–Weiss temperature is much rougher than an ordering temperature, and can have the wrong sign where couplings compete.", "A coupling's neighbours are the number of such pairs that an atom of its first site has, on average.", "With the same couplings, quantum spins S would have mean-field and Curie–Weiss temperatures (S + 1)/S times as large as these classical ones.", "With a U the couplings and magnons may still be too strong. Classical spins order too low, which can hide that in the temperature.", "The values leave out spin–orbit coupling.", "The remaining notes are on the crystal's structure and ground state.", "The gap in r²SCAN+U may be too narrow, but a U on Mo or W can also open a gap in a crystal that is really a metal.", "The magnetic orders were compared without spin–orbit coupling, which is strong on W, and can change which is lowest.", "r²SCAN+U can choose the wrong magnetic order, or give one to a crystal that really has none."], "caution": "The crystal's structure or ground state is in some doubt; see the notes after the results.", "values": {"curie_temperature_K": 25, "mean_field_temperature_K": 32, "curie_weiss_temperature_K": -19, "model_keeps_the_order": true, "magnon_bandwidth_meV": 6.2, "mean_spins_with_what_they_induce_μB": {"Cr": 3.0, "W": 3.0}, "chief_couplings": [{"pair": "Cr–W", "distance_Å": 3.74, "neighbours": 6, "spins": "opposed", "J_meV": -1.1}, {"pair": "Cr–W", "distance_Å": 6.29, "neighbours": 6, "spins": "opposed", "J_meV": 0.01}, {"pair": "Cr–Cr", "distance_Å": 5.07, "neighbours": 6, "spins": "parallel", "J_meV": 0.09}, {"pair": "Cr–Cr", "distance_Å": 5.49, "neighbours": 6, "spins": "parallel", "J_meV": 0.05}, {"pair": "Cr–Cr", "distance_Å": 7.47, "neighbours": 6, "spins": "parallel", "J_meV": 0.14}, {"pair": "W–W", "distance_Å": 5.07, "neighbours": 6, "spins": "parallel", "J_meV": 0.19}, {"pair": "W–W", "distance_Å": 5.49, "neighbours": 6, "spins": "parallel", "J_meV": 0.07}, {"pair": "W–W", "distance_Å": 7.47, "neighbours": 6, "spins": "parallel", "J_meV": -0.01}]}, "structure": {"cell": {"a": 5.065, "c": 13.953}, "sites": [["Cr", "3a", 0, 0, 0], ["W", "3b", 0, 0, 0.5], ["F", "18f", 0.0159, 0.3715, 0.7463]], "relaxed_in": "r²SCAN+U (U = 1 eV on Cr and 3 eV on W)", "starting_structure": "a calculated one from the Open Quantum Materials Database"}, "ground_state": {"method": "r²SCAN+U", "program": "dft", "energy_above_hull_meV_per_atom": 0, "magnetic_order": "ferrimagnetic", "kind_of_order_is_decided_in_this_method": false}, "notes_on_the_results": {"notes": ["They are fitted to E = −Σ J e·e over pairs of unit vectors, so a positive J favours parallel spins. There are 9 couplings, out to 7.5 Å, which take in those of longer bonds. Of the couplings, 1 is too small to tell from none, and taken as none. The fit misses the energies by 0.02 meV per spin, where those energies span 6.6 meV per spin.", "All of one atom's couplings add up to: Cr +8.29, W +8.05 meV. In such a sum each counts as positive where it favours this order. In the model, parallel spins lie 6.6 meV per spin above this order, with the structure held.", "In the model this order is stable against every small turn, so no spiral, canting or other order lies lower.", "The magnons are from linear spin-wave theory without anisotropy, and long waves travel at 1.9 km/s.", "The remaining notes are on the crystal's structure and ground state.", "The crystal's relaxation began in space group P-1 with 8 atoms in the primitive cell, and ended within 0.03 Å of the higher symmetry of space group R-3.", "The magnetic order is undecided, since the lowest states are too close to rank with confidence."]}, "run_times": {"this_property": ["r²SCAN+U single point, 2 runs (8 atoms, 108 k-points, spin-polarised): 19 s each on 4 vCPUs (Intel Xeon).", "r²SCAN+U single point, 16 runs (spin-polarised): from 6 s (16 atoms, 54 k-points) to 24 s (32 atoms, 30 k-points) on 16 vCPUs (Intel Xeon), summing to 3.7 min.", "UppASD, classical Heisenberg Monte Carlo temperature scan with the model's ground state and spin waves (2 spins and 30 couplings per cell, supercells of some thousands of spins): 23 s on 16 vCPUs (AMD EPYC).", "Together these used 68 vCPU-minutes."]}}